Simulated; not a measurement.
{"formula": "SrAg10Al2", "space_group": "Fmmm", "property": "plasma frequency and Fermi velocity", "method": {"name": "r²SCAN", "program": "The DFT code and BoltzTraP2 26.3.1", "known_error": "In our tests on 28 metals, its plasma frequencies missed the measured ones by 13% in the median and were mostly too high, most of all in the magnets Fe and FeSn, at 1.7 and 2.6 times the measured."}, "notes": ["BoltzTraP2 interpolated the bands from 1057 irreducible k-points. The sums over the Fermi surface are at 300 K, without spin–orbit coupling. The plasma frequency is Drude's, unscreened. All electrons are taken to have one mean free path λ, which isn't calculated. Correlations that make electrons heavier are left out."], "values": {"plasma_frequency_eV": 5.1, "rms_fermi_velocity_1e5_m_per_s": 8.25, "resistivity_times_mean_free_path_1e-16_ohm_m2": 16.3, "lowest_plasma_frequency_eV": 4.75, "highest_plasma_frequency_eV": 5.3, "resistivity_times_mean_free_path_along_best_axis_1e-16_ohm_m2": 15.2, "resistivity_times_mean_free_path_along_worst_axis_1e-16_ohm_m2": 18.8}, "structure": {"cell": {"a": 5.415, "b": 13.112, "c": 13.767}, "sites": [["Sr", "4a", 0, 0, 0], ["Ag", "8e", 0.25, 0.25, 0], ["Ag", "16m", 0, 0.1098, 0.3838], ["Ag", "16m", 0, 0.1725, 0.1771], ["Al", "8d", 0.25, 0, 0.25]], "relaxed_in": "r²SCAN", "starting_structure": "a calculated one from the Alexandria database"}, "ground_state": {"method": "r²SCAN", "program": "dft", "energy_above_hull_meV_per_atom": 17, "magnetic_order": "none"}, "notes_on_the_results": {"notes": ["The plasma frequency is 5.30 eV along b, 5.23 along a and 4.75 along c, with a root mean square of 5.10. On their own k-mesh, these sums have 0.27 states per eV and atom at the Fermi level.", "The resistivity times λ is 15.2 × 10⁻¹⁶ Ω m² along b, 15.3 along a and 18.8 along c, with a harmonic mean of 16.3."]}, "run_times": {"this_property": ["r²SCAN single point with band energies, 8 runs (13 atoms, 192 k-points): from 13 s (bands at 69 k-points) to 35 s (bands at 320 k-points) on 16 vCPUs (AMD EPYC), summing to 3.2 min.", "BoltzTraP2, band interpolation and Boltzmann transport, 4 runs (13 atoms, 6 bands): from 9 s (69 irreducible k-points) to 14 s (1,057 irreducible k-points) on 4 vCPUs (Intel Xeon), summing to 44 s.", "Together these used 54 vCPU-minutes."]}}